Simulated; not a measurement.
{"series": "H, at the dangling bond that H166 leaves in a stack of Al₂O₃ on Al₀.₂₅Ga₀.₇₅N(0001), and in stacks of the same bonding, by the channel's share of Al", "what_changes": "the channel's share of Al", "about": "These values are gathered from the members' own records, and the series may have further members that aren't given here. A pair of members is compared in the methods that have both. The methods disagree on it if two put it in opposite orders, each by more than any stated margin, and it's otherwise too close to tell if one is within that margin. Signs are counted likewise. A percentage is null where the mean size is within the margin. Agreement between methods doesn't show that they're right.", "quantities": [{"quantity": "the binding energy against the free atoms or radicals, in eV, with the Fermi level at mid-gap in the material that each member names", "methods_and_checks": [{"for": ["0%: a dangling bond on N, backed by three Ga, with GaN"], "about": "Plane-wave PAW DFT, with waves that fade out about a cutoff of 510 eV and end at 561, the one k-point (¼, ¼, ¼) and 0.01 eV of Gaussian smearing. The meta-GGA r²SCAN and the screened hybrid HSE06 each relaxed all the atoms, at a fixed lattice. The learned potential PET-MAD proposed the forms. Each defect is in its lowest held charge, and a group such as OH is whole unless a note says otherwise. A layer's band edges are calculated apart, in the same functional on a k-mesh, and lined up by the potential at its inner atoms. They are the bulk material's, and lack a thin layer's confinement, though a monolayer's are those of the lone sheet. A crystal's have r²SCAN's shift from spin–orbit coupling, which nothing else has, and a glass's lie in the tails of its bands. Against 10 measured activation energies of H₂'s reaction with dangling bonds and of the H's loss, with zero-point terms, HSE06 was 0.35 eV off on average (16% of their size). That missed our marks, but beat predicting no change between like cases. The others' mean misses were: HISS 0.36 eV (17%), r²SCAN 0.39 eV (18%). At the Si and Ge of a channel, its barriers counted from H₂ in the gas were on average 0.33 eV too low (21%), and its energies to free an H atom 0.48 eV too high (18%). Some of the measured barriers count from H₂ dissolved in the oxide, which could move that first error by 0.1 eV (6%) either way. Those are all in Si, SiGe, SiC or SiO₂, and no other material's, passivant's or step's energy was checked. r²SCAN's anharmonic X–H stretches were on average 2.6% from 12 measured ones, some of them on free surfaces. That failed our check, as it did no better between like cases than predicting no change. Against 10 measured levels of dangling bonds at Si and SiC under SiO₂, HSE06 was 0.58 eV off on average (28% of the gap). That failed our check, as it did no better between like cases than predicting no change. On Si its +1/0 levels were on average 0.31 eV too low (28%), and its 0/−1 levels 0.13 eV too high (12%). On SiC those of a C adatom over a second-layer C, which may not be the measured centre, were 2.01 eV too high (62%). On the hollow site, which was tried afterwards, its +1/0 level was 0.43 eV too low (13%), and its 0/−1 level 0.92 eV too high (28%). Against 46 measured levels of main-group defects in bulk crystals, placed in the middle of such stacks' channels, HSE06 gave a value for 43, and was 0.13 eV off on average (7% of the gap). That missed our marks, but beat predicting no change between like cases. Against 24 measured levels of transition metals placed likewise, HSE06 was 0.18 eV off on average (13% of the gap). That passed our check. Against 9 measured levels in insulators, which are less surely assigned, HSE06 gave a value for 7, and was 0.54 eV off on average (8% of the insulator's calculated gap), mostly too low. That missed our marks, but beat predicting no change between like cases. Against 36 measured valence offsets at insulators, HSE06 was 0.73 eV off on average (36% of their size), mostly too low. That missed our marks, but beat predicting no change between like cases. HSE06's isotropic hyperfine couplings were a median of 22% from 9 measured ones. That missed our marks, but beat predicting no change between like cases. For Al₂O₃ on GaN(0001), the HSE06 barrier for holes from GaN into amorphous Al₂O₃, at its (0001) face, is 0.65 eV (60%) under the median of 5 laboratories' measurements, which span 1.4 eV. For Al₂O₃ on GaN(0001), the HSE06 barrier for holes from GaN into amorphous Al₂O₃, at its (000-1) face, is 0.56 eV (28%) under one laboratory's measurement. For Al₂O₃ on GaN(0001), the HSE06 barrier for electrons from GaN into amorphous Al₂O₃, at its (0001) face, is 0.40 eV (18%) under one laboratory's measurement. On Al₂O₃ on GaN(0001): The disorder of so small a cell leaves a built-in field of about 0.9 V/nm in the film, in HSE06, which shifts its levels with depth. The Al₂O₃ has partly ordered, following the crystal, with its O in five planes, so it is no true glass, though its band edges are taken as the glass's."}, {"for": ["25%: a dangling bond on N, backed by three Ga, with Al₀.₂₅Ga₀.₇₅N"], "about": "Plane-wave PAW DFT, with waves that fade out about a cutoff of 510 eV and end at 561, the one k-point (¼, ¼, ¼) and 0.01 eV of Gaussian smearing. The meta-GGA r²SCAN and the screened hybrid HSE06 each relaxed all the atoms, at a fixed lattice. The learned potential PET-MAD proposed the forms. Each defect is in its lowest held charge, and a group such as OH is whole unless a note says otherwise. A layer's band edges are calculated apart, in the same functional on a k-mesh, and lined up by the potential at its inner atoms. They are the bulk material's, and lack a thin layer's confinement, though a monolayer's are those of the lone sheet. A crystal's have r²SCAN's shift from spin–orbit coupling, which nothing else has, and a glass's lie in the tails of its bands. Against 10 measured activation energies of H₂'s reaction with dangling bonds and of the H's loss, with zero-point terms, HSE06 was 0.35 eV off on average (16% of their size). That missed our marks, but beat predicting no change between like cases. The others' mean misses were: HISS 0.36 eV (17%), r²SCAN 0.39 eV (18%). At the Si and Ge of a channel, its barriers counted from H₂ in the gas were on average 0.33 eV too low (21%), and its energies to free an H atom 0.48 eV too high (18%). Some of the measured barriers count from H₂ dissolved in the oxide, which could move that first error by 0.1 eV (6%) either way. Those are all in Si, SiGe, SiC or SiO₂, and no other material's, passivant's or step's energy was checked. r²SCAN's anharmonic X–H stretches were on average 2.6% from 12 measured ones, some of them on free surfaces. That failed our check, as it did no better between like cases than predicting no change. Against 10 measured levels of dangling bonds at Si and SiC under SiO₂, HSE06 was 0.58 eV off on average (28% of the gap). That failed our check, as it did no better between like cases than predicting no change. On Si its +1/0 levels were on average 0.31 eV too low (28%), and its 0/−1 levels 0.13 eV too high (12%). On SiC those of a C adatom over a second-layer C, which may not be the measured centre, were 2.01 eV too high (62%). On the hollow site, which was tried afterwards, its +1/0 level was 0.43 eV too low (13%), and its 0/−1 level 0.92 eV too high (28%). Against 46 measured levels of main-group defects in bulk crystals, placed in the middle of such stacks' channels, HSE06 gave a value for 43, and was 0.13 eV off on average (7% of the gap). That missed our marks, but beat predicting no change between like cases. Against 24 measured levels of transition metals placed likewise, HSE06 was 0.18 eV off on average (13% of the gap). That passed our check. Against 9 measured levels in insulators, which are less surely assigned, HSE06 gave a value for 7, and was 0.54 eV off on average (8% of the insulator's calculated gap), mostly too low. That missed our marks, but beat predicting no change between like cases. Against 36 measured valence offsets at insulators, HSE06 was 0.73 eV off on average (36% of their size), mostly too low. That missed our marks, but beat predicting no change between like cases. HSE06's isotropic hyperfine couplings were a median of 22% from 9 measured ones. That missed our marks, but beat predicting no change between like cases. For Al₂O₃ on Al₀.₂₅Ga₀.₇₅N(0001), the HSE06 barrier for holes from Al₀.₂₅Ga₀.₇₅N into amorphous Al₂O₃, at its (0001) face, is 0.77 eV (77%) under the median of 2 laboratories' measurements. For Al₂O₃ on Al₀.₂₅Ga₀.₇₅N(0001), the HSE06 barrier for electrons from Al₀.₂₅Ga₀.₇₅N into amorphous Al₂O₃, at its (0001) face, is 0.64 eV (30%) under one laboratory's measurement. On Al₂O₃ on Al₀.₂₅Ga₀.₇₅N(0001): The disorder of so small a cell leaves a built-in field of about 0.6 V/nm in the film, in HSE06, which shifts its levels with depth. The Al₂O₃ has partly ordered, following the crystal, with its O in five planes, so it is no true glass, though its band edges are taken as the glass's."}], "members": [{"member": "0%: a dangling bond on N, backed by three Ga, with GaN", "note": "At mid-gap HSE06 has the charge −1 when bare, and 0 with the passivant.", "HSE06": 4.48, "HISS": 4.51, "r²SCAN": 4.32}, {"member": "25%: a dangling bond on N, backed by three Ga, with Al₀.₂₅Ga₀.₇₅N", "note": "At mid-gap HSE06 has the charge −1 when bare, and 0 with the passivant.", "HSE06": 4.49, "HISS": 4.52, "r²SCAN": 4.31}], "agreement": {"margin": 0.05, "all methods": {"on_each_member's_sign": {"agree": 2, "disagree": 0}, "on_each_pair's_order": {"agree": 0, "disagree": 0, "too_close_to_tell": 1}}, "HISS against HSE06": {"on_each_member's_sign": {"agree": 2, "disagree": 0}, "on_each_pair's_order": {"agree": 0, "disagree": 0, "too_close_to_tell": 1}, "mean_difference": 0.03, "mean_absolute_difference_as_percent_of_the_mean_size": 0.7, "mean_absolute_difference_in_changes_between_members_as_percent_of_their_mean_size": null}, "r²SCAN against HSE06": {"on_each_member's_sign": {"agree": 2, "disagree": 0}, "on_each_pair's_order": {"agree": 0, "disagree": 0, "too_close_to_tell": 1}, "mean_difference": -0.17, "mean_absolute_difference_as_percent_of_the_mean_size": 3.8, "mean_absolute_difference_in_changes_between_members_as_percent_of_their_mean_size": null}}}, {"quantity": "the energy that passivation takes up, in eV, with atoms exchanged with their elements and the Fermi level at mid-gap in the material that each member names", "methods_and_checks": [{"for": ["0%: a dangling bond on N, backed by three Ga, with GaN"], "about": "Plane-wave PAW DFT, with waves that fade out about a cutoff of 510 eV and end at 561, the one k-point (¼, ¼, ¼) and 0.01 eV of Gaussian smearing. The meta-GGA r²SCAN and the screened hybrid HSE06 each relaxed all the atoms, at a fixed lattice. The learned potential PET-MAD proposed the forms. Each defect is in its lowest held charge, and a group such as OH is whole unless a note says otherwise. A layer's band edges are calculated apart, in the same functional on a k-mesh, and lined up by the potential at its inner atoms. They are the bulk material's, and lack a thin layer's confinement, though a monolayer's are those of the lone sheet. A crystal's have r²SCAN's shift from spin–orbit coupling, which nothing else has, and a glass's lie in the tails of its bands. Against 10 measured activation energies of H₂'s reaction with dangling bonds and of the H's loss, with zero-point terms, HSE06 was 0.35 eV off on average (16% of their size). That missed our marks, but beat predicting no change between like cases. The others' mean misses were: HISS 0.36 eV (17%), r²SCAN 0.39 eV (18%). At the Si and Ge of a channel, its barriers counted from H₂ in the gas were on average 0.33 eV too low (21%), and its energies to free an H atom 0.48 eV too high (18%). Some of the measured barriers count from H₂ dissolved in the oxide, which could move that first error by 0.1 eV (6%) either way. Those are all in Si, SiGe, SiC or SiO₂, and no other material's, passivant's or step's energy was checked. r²SCAN's anharmonic X–H stretches were on average 2.6% from 12 measured ones, some of them on free surfaces. That failed our check, as it did no better between like cases than predicting no change. Against 10 measured levels of dangling bonds at Si and SiC under SiO₂, HSE06 was 0.58 eV off on average (28% of the gap). That failed our check, as it did no better between like cases than predicting no change. On Si its +1/0 levels were on average 0.31 eV too low (28%), and its 0/−1 levels 0.13 eV too high (12%). On SiC those of a C adatom over a second-layer C, which may not be the measured centre, were 2.01 eV too high (62%). On the hollow site, which was tried afterwards, its +1/0 level was 0.43 eV too low (13%), and its 0/−1 level 0.92 eV too high (28%). Against 46 measured levels of main-group defects in bulk crystals, placed in the middle of such stacks' channels, HSE06 gave a value for 43, and was 0.13 eV off on average (7% of the gap). That missed our marks, but beat predicting no change between like cases. Against 24 measured levels of transition metals placed likewise, HSE06 was 0.18 eV off on average (13% of the gap). That passed our check. Against 9 measured levels in insulators, which are less surely assigned, HSE06 gave a value for 7, and was 0.54 eV off on average (8% of the insulator's calculated gap), mostly too low. That missed our marks, but beat predicting no change between like cases. Against 36 measured valence offsets at insulators, HSE06 was 0.73 eV off on average (36% of their size), mostly too low. That missed our marks, but beat predicting no change between like cases. HSE06's isotropic hyperfine couplings were a median of 22% from 9 measured ones. That missed our marks, but beat predicting no change between like cases. For Al₂O₃ on GaN(0001), the HSE06 barrier for holes from GaN into amorphous Al₂O₃, at its (0001) face, is 0.65 eV (60%) under the median of 5 laboratories' measurements, which span 1.4 eV. For Al₂O₃ on GaN(0001), the HSE06 barrier for holes from GaN into amorphous Al₂O₃, at its (000-1) face, is 0.56 eV (28%) under one laboratory's measurement. For Al₂O₃ on GaN(0001), the HSE06 barrier for electrons from GaN into amorphous Al₂O₃, at its (0001) face, is 0.40 eV (18%) under one laboratory's measurement. On Al₂O₃ on GaN(0001): The disorder of so small a cell leaves a built-in field of about 0.9 V/nm in the film, in HSE06, which shifts its levels with depth. The Al₂O₃ has partly ordered, following the crystal, with its O in five planes, so it is no true glass, though its band edges are taken as the glass's."}, {"for": ["25%: a dangling bond on N, backed by three Ga, with Al₀.₂₅Ga₀.₇₅N"], "about": "Plane-wave PAW DFT, with waves that fade out about a cutoff of 510 eV and end at 561, the one k-point (¼, ¼, ¼) and 0.01 eV of Gaussian smearing. The meta-GGA r²SCAN and the screened hybrid HSE06 each relaxed all the atoms, at a fixed lattice. The learned potential PET-MAD proposed the forms. Each defect is in its lowest held charge, and a group such as OH is whole unless a note says otherwise. A layer's band edges are calculated apart, in the same functional on a k-mesh, and lined up by the potential at its inner atoms. They are the bulk material's, and lack a thin layer's confinement, though a monolayer's are those of the lone sheet. A crystal's have r²SCAN's shift from spin–orbit coupling, which nothing else has, and a glass's lie in the tails of its bands. Against 10 measured activation energies of H₂'s reaction with dangling bonds and of the H's loss, with zero-point terms, HSE06 was 0.35 eV off on average (16% of their size). That missed our marks, but beat predicting no change between like cases. The others' mean misses were: HISS 0.36 eV (17%), r²SCAN 0.39 eV (18%). At the Si and Ge of a channel, its barriers counted from H₂ in the gas were on average 0.33 eV too low (21%), and its energies to free an H atom 0.48 eV too high (18%). Some of the measured barriers count from H₂ dissolved in the oxide, which could move that first error by 0.1 eV (6%) either way. Those are all in Si, SiGe, SiC or SiO₂, and no other material's, passivant's or step's energy was checked. r²SCAN's anharmonic X–H stretches were on average 2.6% from 12 measured ones, some of them on free surfaces. That failed our check, as it did no better between like cases than predicting no change. Against 10 measured levels of dangling bonds at Si and SiC under SiO₂, HSE06 was 0.58 eV off on average (28% of the gap). That failed our check, as it did no better between like cases than predicting no change. On Si its +1/0 levels were on average 0.31 eV too low (28%), and its 0/−1 levels 0.13 eV too high (12%). On SiC those of a C adatom over a second-layer C, which may not be the measured centre, were 2.01 eV too high (62%). On the hollow site, which was tried afterwards, its +1/0 level was 0.43 eV too low (13%), and its 0/−1 level 0.92 eV too high (28%). Against 46 measured levels of main-group defects in bulk crystals, placed in the middle of such stacks' channels, HSE06 gave a value for 43, and was 0.13 eV off on average (7% of the gap). That missed our marks, but beat predicting no change between like cases. Against 24 measured levels of transition metals placed likewise, HSE06 was 0.18 eV off on average (13% of the gap). That passed our check. Against 9 measured levels in insulators, which are less surely assigned, HSE06 gave a value for 7, and was 0.54 eV off on average (8% of the insulator's calculated gap), mostly too low. That missed our marks, but beat predicting no change between like cases. Against 36 measured valence offsets at insulators, HSE06 was 0.73 eV off on average (36% of their size), mostly too low. That missed our marks, but beat predicting no change between like cases. HSE06's isotropic hyperfine couplings were a median of 22% from 9 measured ones. That missed our marks, but beat predicting no change between like cases. For Al₂O₃ on Al₀.₂₅Ga₀.₇₅N(0001), the HSE06 barrier for holes from Al₀.₂₅Ga₀.₇₅N into amorphous Al₂O₃, at its (0001) face, is 0.77 eV (77%) under the median of 2 laboratories' measurements. For Al₂O₃ on Al₀.₂₅Ga₀.₇₅N(0001), the HSE06 barrier for electrons from Al₀.₂₅Ga₀.₇₅N into amorphous Al₂O₃, at its (0001) face, is 0.64 eV (30%) under one laboratory's measurement. On Al₂O₃ on Al₀.₂₅Ga₀.₇₅N(0001): The disorder of so small a cell leaves a built-in field of about 0.6 V/nm in the film, in HSE06, which shifts its levels with depth. The Al₂O₃ has partly ordered, following the crystal, with its O in five planes, so it is no true glass, though its band edges are taken as the glass's."}], "members": [{"member": "0%: a dangling bond on N, backed by three Ga, with GaN", "note": "At mid-gap HSE06 has the charge −1 when bare, and 0 with the passivant.", "HSE06": -2.22, "HISS": -2.25, "r²SCAN": -1.99}, {"member": "25%: a dangling bond on N, backed by three Ga, with Al₀.₂₅Ga₀.₇₅N", "note": "At mid-gap HSE06 has the charge −1 when bare, and 0 with the passivant.", "HSE06": -2.22, "HISS": -2.26, "r²SCAN": -1.98}], "agreement": {"margin": 0.05, "all methods": {"on_each_member's_sign": {"agree": 2, "disagree": 0}, "on_each_pair's_order": {"agree": 0, "disagree": 0, "too_close_to_tell": 1}}, "HISS against HSE06": {"on_each_member's_sign": {"agree": 2, "disagree": 0}, "on_each_pair's_order": {"agree": 0, "disagree": 0, "too_close_to_tell": 1}, "mean_difference": -0.035, "mean_absolute_difference_as_percent_of_the_mean_size": 1.6, "mean_absolute_difference_in_changes_between_members_as_percent_of_their_mean_size": null}, "r²SCAN against HSE06": {"on_each_member's_sign": {"agree": 2, "disagree": 0}, "on_each_pair's_order": {"agree": 0, "disagree": 0, "too_close_to_tell": 1}, "mean_difference": 0.235, "mean_absolute_difference_as_percent_of_the_mean_size": 10.6, "mean_absolute_difference_in_changes_between_members_as_percent_of_their_mean_size": null}}}]}